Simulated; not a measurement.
{"formula": "MgNb2Rh3Bi3", "space_group": "Cc", "property": "electric field gradients and quadrupole couplings", "method": {"name": "r²SCAN", "program": "dft", "known_error": "In our tests on 74 crystals, 83 quadrupole couplings of various elements lay typically 10% from the measured ones, and within 25% four times in five, though small ones can be far off."}, "notes": ["The gradients are for atoms at rest. Vzz is the tensor's principal value of largest size. A coupling is the size of eQVzz/h, for the isotope's tabulated quadrupole moment Q (Stone, IAEA, INDC(NDS)-0833, 2021, and for Bi arXiv:2503.19488). A site's number counts its element's sites in the structure's order. The gradients are calculated with harder PAW data than usual, which can change the gradients at elements other than Bi by about a tenth.", "Spin–orbit coupling is left out, which can move the gradients at and beside Bi. In our tests it moved some heavy elements' by next to nothing, and Bi's in Bi₂Se₃ by over half."], "caution": "Some of these results are doubtful; see the notes after them.", "structure": {"cell": {"a": 7.728, "b": 13.371, "c": 7.729, "beta": 109.62}, "sites": [["Mg", "4a", 0, 0.0861, 0], ["Nb", "4a", 0.002, 0.2513, 0.5087], ["Nb", "4a", 0.008, 0.4166, 0.0088], ["Rh", "4a", 0.3636, 0.405, 0.1158], ["Rh", "4a", 0.3729, 0.2395, 0.6406], ["Rh", "4a", 0.3988, 0.0838, 0.14], ["Bi", "4a", 0.2437, 0.0766, 0.7598], ["Bi", "4a", 0.2503, 0.2453, 0.2618], ["Bi", "4a", 0.2671, 0.4192, 0.7486]], "relaxed_in": "r²SCAN", "starting_structure": "a calculated one from the Open Quantum Materials Database"}, "values": {"sites": {"Mg": {"Vzz_1e21_V_per_m2": -0.39, "asymmetry": 0.17, "isotope": "25Mg", "quadrupole_coupling_size_MHz": 1.86, "highest_NQR_line_MHz": 0.553}, "Nb1": {"Vzz_1e21_V_per_m2": -0.94, "asymmetry": 0.78, "isotope": "93Nb", "quadrupole_coupling_size_MHz": 7.26, "highest_NQR_line_MHz": 1.15}, "Nb2": {"Vzz_1e21_V_per_m2": 0.88, "asymmetry": 0.96, "isotope": "93Nb", "quadrupole_coupling_size_MHz": 6.81, "highest_NQR_line_MHz": 1.05}, "Rh1": {"Vzz_1e21_V_per_m2": 5.92, "asymmetry": 0.74}, "Rh2": {"Vzz_1e21_V_per_m2": -3.61, "asymmetry": 0.32}, "Rh3": {"Vzz_1e21_V_per_m2": -3.18, "asymmetry": 0.21}, "Bi1": {"Vzz_1e21_V_per_m2": -12.1, "asymmetry": 0.26, "Vzz_axis": "at 87° to its shortest bond (to Rh)", "isotope": "209Bi", "quadrupole_coupling_size_MHz": 123, "highest_NQR_line_MHz": 20.5}, "Bi2": {"Vzz_1e21_V_per_m2": 13.4, "asymmetry": 0.15, "Vzz_axis": "at 60° to its shortest bond (to Rh)", "isotope": "209Bi", "quadrupole_coupling_size_MHz": 137, "highest_NQR_line_MHz": 22.7}, "Bi3": {"Vzz_1e21_V_per_m2": -13.3, "asymmetry": 0.74, "Vzz_axis": "at 47° to its shortest bond (to Rh)", "isotope": "209Bi", "quadrupole_coupling_size_MHz": 135, "highest_NQR_line_MHz": 21.5}}}, "ground_state": {"method": "r²SCAN", "program": "dft", "energy_above_hull_meV_per_atom": 0, "magnetic_order": "none"}, "notes_on_the_results": {"notes": ["By Löwdin's projections, Bi1's p orbital along the axis of Vzz holds 1.25 electrons, and the two across it 1.22 each on average; Bi2's p orbital along the axis of Vzz holds 1.26 electrons, and the two across it 1.21 each on average; Bi3's p orbital along the axis of Vzz holds 1.24 electrons, and the two across it 1.22 each on average. These counts move charge from anions to cations, so they compare only between sites with like neighbours, and to about 0.03 electron. In our tests an imbalance of under 0.2 electron followed the gradient poorly.", "Where the asymmetry is near 1, Vzz's sign and axis say little.", "The remaining notes are on the crystal's structure and ground state.", "The ground state's band edges weren't searched for again with spin–orbit coupling, so its gap with that may be too wide.", "Spin–orbit coupling narrows the gap in r²SCAN little, if at all. In our tests on such compounds of Pb, Bi or Po, that gap was typically 20 to 30% narrower than HSE06's, which may itself be too wide."]}, "run_times": {"this_property": ["r²SCAN single point with electric field gradients (18 atoms, 96 k-points, 800 eV cutoff): 49 s on 16 vCPUs (AMD EPYC).", "r²SCAN single point (18 atoms, 96 k-points): 26 s on 16 vCPUs (AMD EPYC).", "Together these used 20 vCPU-minutes."]}}